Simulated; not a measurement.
{"formula": "Y3Cu3Ga8", "space_group": "C2/m", "property": "optical response and colour of a metal", "method": {"name": "r²SCAN", "program": "dft", "known_error": "In our tests on 21 metals, its reflectance near 633 nm missed the measured one by 4 percentage points in the median, but by 19 to 28 in copper, TiN and AuAl₂, and in an earlier test by 38 in VN."}, "notes": ["The spectrum is that of independent particles, without local fields or spin–orbit coupling. The free electrons' damping isn't calculated, but taken as 0.1 eV. The transitions between bands are smeared by 0.1 eV, and their lifetimes, which would smooth peaks and dips, are left out.", "A reflectance is a flat surface's at normal incidence, and the colour is that of its mirror reflection in daylight. They and ε are means over polarisations. The film is free-standing and has that mean ε, and the sunlight is AM1.5G. The sphere is far smaller than the wavelength, and a value for a range is a mean over photon energy.", "r²SCAN puts the filled d bands of Cu too high, so any transitions from them begin too low, in a true metal by some tenths of an eV.", "The lowest plasmon is taken as the first energy at which ε₁ rises through zero with an ε₂ under 2, or under 5 if that zero is sharp. The strongest peak of energy loss can lie far higher. Over 8 eV ε₁ often grazes zero, so the plasmon can be many eV wide, and another zero could have counted. Its energy hasn't been tested against measurement."], "caution": "The crystal's structure or ground state is in some doubt; see the notes after the results.", "structure": {"cell": {"a": 15.521, "b": 4.173, "c": 9.519, "beta": 127.3}, "sites": [["Y", "2a", 0, 0, 0], ["Y", "4i", 0.3065, 0, 0.3143], ["Cu", "2c", 0, 0, 0.5], ["Cu", "4i", 0.345, 0, 0.7055], ["Ga", "4i", 0.1444, 0, 0.8626], ["Ga", "4i", 0.1487, 0, 0.4234], ["Ga", "4i", 0.3448, 0, 0.9594], ["Ga", "4i", 0.5004, 0, 0.3029]], "relaxed_in": "r²SCAN", "starting_structure": "a calculated one from the Alexandria database"}, "values": {"unscreened_plasma_energy_of_free_electrons_eV": 3.71, "least_unscreened_plasma_energy_over_polarisations_eV": 3.1, "polarisation_of_plasmon_and_onset": "in the direction in which the crystal conducts best", "lowest_plasmon_eV": 14.26, "interband_onset_eV": null, "reflectance_percent": {"450 nm": 56, "550 nm": 59, "633 nm": 59, "650 nm": 59}, "permittivity_at_633_nm": {"ε1": -1.6, "ε2": 26}, "interband_ε2": {"0.5 eV": 76, "0.75 eV": 52, "1 eV": 38, "1.25 eV": 35, "1.5 eV": 32, "2 eV": 26, "3 eV": 18, "5 eV": 8.0}, "plasmonic_quality_−ε1/ε2_at_633_nm": 0.06, "colour_CIELAB": {"L*": 81, "a*": -1, "b*": 2, "C*": 2}, "sunlight_absorbed_by_an_opaque_piece_percent": 38, "daylight_through_a_10_nm_film_percent": 18, "width_of_hyperbolic_range_eV": 0.0, "absorption_of_a_small_sphere_in_water_um2_per_um3": {"400 to 700 nm": 12, "700 to 1350 nm": 4.4}, "mean_interband_ε2_from_800_to_2500_nm": 44}, "ground_state": {"method": "r²SCAN", "program": "dft", "energy_above_hull_meV_per_atom": 58, "magnetic_order": "none"}, "notes_on_the_results": {"notes": ["The free electrons' plasma energy is 3.71 eV (4.3 along b, 3.6 at 3° from c and 3.1 nearly perpendicular to the bc plane). The plasmon is given for light polarised in the direction in which the crystal conducts best. With the transitions between bands, the lowest plasmon lies at 14.26 eV, where that polarisation's ε₁ rises through zero and ε₂, with the free electrons' part, is 0.30.", "For light polarised in the direction in which the crystal conducts best, the ε₂ of the transitions between bands is already over 1 at 0.3 eV, the lowest energy that is looked at, so no onset is given. A clear window, in which it stays under 1 just above the plasmon, is looked for only where the plasmon lies under 5 eV.", "At 633 nm, by axis, ε is −4.9 + 27i at 57° from a, −3.4 + 27i along b and 3.5 + 24i at 19° from c. Depending on the polarisation, the reflectance runs from 54 to 61%, a contrast of 7 points.", "The absorption of a small sphere of it in water has no strong, clear peak between 0.5 and 5 eV, but rises to 65 μm² per μm³ by 5 eV. The sphere's plasmon needs ε₁ near −3.5 and a small ε₂.", "From 0.39 eV to 1.59 eV, ε₁ is negative for one polarisation and positive for another, and that is the widest of several such stretches. But to count as hyperbolic it has to be larger in size than ε₂ in both, and no such range is 0.05 eV wide. Within that stretch it comes nearest at 0.63 eV, where ε is −51 + 59i along b and 8.5 + 70i at 15° from a.", "The remaining notes are on the crystal's structure and ground state.", "Another structure of this formula, one built by analogy with a form of Lu₃Cu₃Ga₈, in space group Immm, lies 23 meV per atom below the crystal."]}, "run_times": {"this_property": ["r²SCAN single point with independent-particle optics (14 atoms, 288 k-points, 186 bands, k·p interpolation between the k-points): 2.6 min on 16 vCPUs (Intel Xeon)."]}}